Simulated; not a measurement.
{"material": "Sc(0001) on Ni₂Si(210) (Co₂Si structure)", "family": "metal films on ceramics with which they would react", "design": {"metal": "Sc(0001)", "substrate": "Ni2Si(210)"}, "interface": "Sc(0001) on Ni₂Si(210) (Co₂Si structure)", "metal_structure": "hcp", "model": "A clean film on a clean face, at 0 K. It is strained to a common cell with at least six of its atoms to a layer, and never to a smaller one or a multiple of that, even where the two lattices match, so it usually meets the face at many different sites. The work of adhesion is the work to part them, or twice the metal's surface energy if that is less. The contact angle follows from it by the Young–Dupré equation.", "method": "r²SCAN+rVV10 with PAW at 450 eV, in the DFT code. The learned potential PET-MAD searched for the face's reconstruction and the film's placing, and DFT relaxed the lowest that it found, with the ceramic's lower half held and the film's outer layers rigid. There is no dipole correction. Each material's crystal and surface energy, and an insulator's band edges, were calculated once beforehand, and aren't among this design's timed runs.", "check_against_measurements": {"summary": "This method failed its check. On 45 pairs that would react, changes in the work of adhesion were 1.3 J/m² from those of liquid drops, mostly read at second hand, where 0.45 was allowed and predicting none gives 0.94. Under half of the large changes had the right sign. The drops' works were divided by 0.78, for temperature. A real drop lies on the products of its reaction, while this film lies on the unreacted crystal. The angle was not scored, and the height and any barrier are unchecked.", "properties": {}}, "known_limit": "The work to part is the strained film's, while the metal's surface energy is the unstrained one. The contact angle, the cap on the work of adhesion and any interface energy therefore mix the two, and may be biased where the strain changes the film's area by over 5%, as it does in this cell. The size of that bias wasn't calculated.", "work_of_adhesion_J_per_m2": 3.0, "work_to_part_J_per_m2": 3.72, "work_to_part_before_sides_relax_J_per_m2": 4.12, "work_to_part_by_PET_MAD_J_per_m2": 3.35, "given_back_as_sides_relax_J_per_m2": {"film": 0.16, "ceramic": 0.24}, "contact_angle_degrees": 0, "metal_surface_energy_J_per_m2": 1.5, "ceramic_surface_energy_mean_of_both_faces_J_per_m2": 2.19, "first_layer_above_highest_ceramic_atom_angstrom": 1.89, "first_layer_to_nearest_ceramic_atom": {"Sc–Si": {"least_angstrom": 2.63, "mean_angstrom": 2.82, "film_atoms": 12, "film_atoms_near_the_least": 10, "near_means_within_angstrom": 0.35}, "Sc–Ni": {"least_angstrom": 2.45, "mean_angstrom": 2.61, "film_atoms": 12, "film_atoms_near_the_least": 11, "near_means_within_angstrom": 0.35}}, "in_the_top_angstrom_of_a_cell_of_the_bare_face": "4 Si and 8 Ni", "area_angstrom2": 124.1, "film_principal_strains": [0.0541, 0.0285], "angle_as_laid_between_film_shortest_in_plane_bond_and_face_shortest_repeat_degrees": 0.0, "k_mesh": [4, 2, 1], "crystals": ["Ni₂Si is indexed in Pnma, with a = 4.908 Å, b = 3.693 Å, c = 6.997 Å, as DFT relaxed it. It started from the Crystallography Open Database's entry 2310985, which PET-MAD relaxed first."], "structure_relaxed_by_PET_MAD": {"cell_angstrom": [[0.0, 6.997, 0.0], [-17.737, 0.0, 0.0], [0.0, 0.0, 29.685]], "elements": ["Si", "Si", "Si", "Si", "Ni", "Ni", "Ni", "Ni", "Ni", "Ni", "Ni", "Ni", "Ni", "Ni", "Ni", "Ni", "Ni", "Ni", "Ni", "Ni", "Si", "Si", "Si", "Si", "Si", "Si", "Si", "Si", "Ni", "Ni", "Ni", "Ni", "Ni", "Ni", "Ni", "Ni", "Ni", "Ni", "Ni", "Ni", "Ni", "Ni", "Ni", "Ni", "Si", "Si", "Si", "Si", "Si", "Si", "Si", "Si", "Ni", "Ni", "Ni", "Ni", "Ni", "Ni", "Ni", "Ni", "Ni", "Ni", "Ni", "Ni", "Ni", "Ni", "Ni", "Ni", "Si", "Si", "Si", "Si", "Si", "Si", "Si", "Si", "Ni", "Ni", "Ni", "Ni", "Ni", "Ni", "Ni", "Ni", "Ni", "Ni", "Ni", "Ni", "Ni", "Ni", "Ni", "Ni", "Si", "Si", "Si", "Si", "Si", "Si", "Si", "Si", "Ni", "Ni", "Ni", "Ni", "Ni", "Ni", "Ni", "Ni", "Ni", "Ni", "Ni", "Ni", "Ni", "Ni", "Ni", "Ni", "Si", "Si", "Si", "Si", "Sc", "Sc", "Sc", "Sc", "Sc", "Sc", "Sc", "Sc", "Sc", "Sc", "Sc", "Sc", "Sc", "Sc", "Sc", "Sc", "Sc", "Sc", "Sc", "Sc", "Sc", "Sc", "Sc", "Sc", "Sc", "Sc", "Sc", "Sc", "Sc", "Sc", "Sc", "Sc", "Sc", "Sc", "Sc", "Sc", "Sc", "Sc", "Sc", "Sc", "Sc", "Sc", "Sc", "Sc", "Sc", "Sc", "Sc", "Sc"], "positions_angstrom": [[-1.596, 4.337, 5.5], [-10.465, 4.337, 5.5], [-6.028, 6.163, 5.505], [-14.896, 6.163, 5.505], [-3.772, 5.594, 5.677], [-12.64, 5.594, 5.677], [-8.207, 4.902, 5.678], [-17.076, 4.902, 5.678], [-5.788, 3.937, 5.796], [-14.657, 3.937, 5.796], [-1.353, 6.564, 5.795], [-10.222, 6.564, 5.795], [-3.391, 3.1, 6.119], [-12.26, 3.1, 6.119], [-7.825, 0.4, 6.119], [-16.694, 0.4, 6.119], [-5.504, 1.392, 6.186], [-14.372, 1.392, 6.186], [-1.068, 2.112, 6.185], [-9.936, 2.112, 6.185], [-3.207, 0.841, 6.126], [-12.076, 0.841, 6.126], [-7.64, 2.659, 6.125], [-16.509, 2.659, 6.125], [-4.586, 4.32, 7.607], [-13.454, 4.32, 7.607], [-0.152, 6.175, 7.606], [-9.021, 6.175, 7.606], [-2.364, 4.958, 7.647], [-11.232, 4.958, 7.647], [-6.799, 5.538, 7.648], [-15.668, 5.538, 7.648], [-0.03, 3.887, 7.784], [-8.898, 3.887, 7.784], [-4.464, 6.609, 7.783], [-13.333, 6.609, 7.783], [-6.468, 3.054, 8.124], [-15.336, 3.054, 8.124], [-2.033, 0.445, 8.124], [-10.902, 0.445, 8.124], [-8.604, 1.446, 8.273], [-17.473, 1.446, 8.273], [-4.169, 2.053, 8.274], [-13.038, 2.053, 8.274], [-6.369, 0.784, 8.234], [-15.237, 0.784, 8.234], [-1.935, 2.716, 8.233], [-10.803, 2.716, 8.233], [-7.666, 4.295, 9.642], [-16.535, 4.295, 9.642], [-3.232, 6.2, 9.642], [-12.101, 6.2, 9.642], [-5.446, 4.945, 9.647], [-14.315, 4.945, 9.647], [-1.012, 5.55, 9.647], [-9.88, 5.55, 9.647], [-3.131, 3.918, 9.795], [-12.0, 3.918, 9.795], [-7.565, 6.577, 9.795], [-16.434, 6.577, 9.795], [-0.692, 3.079, 10.143], [-9.548, 3.086, 10.143], [-5.133, 0.428, 10.185], [-14.017, 0.404, 10.156], [-2.838, 1.482, 10.31], [-11.718, 1.428, 10.345], [-7.233, 2.031, 10.309], [-16.14, 2.046, 10.336], [-0.629, 0.795, 10.241], [-9.458, 0.781, 10.331], [-5.029, 2.736, 10.347], [-13.921, 2.694, 10.271], [-6.311, 6.273, 11.816], [-15.197, 6.175, 11.766], [-1.88, 4.257, 11.708], [-10.751, 4.339, 11.685], [-4.102, 5.507, 11.676], [-12.971, 5.595, 11.715], [-8.446, 5.091, 11.624], [-17.398, 4.91, 11.705], [-6.167, 4.0, 11.95], [-15.095, 3.893, 11.842], [-1.824, 6.554, 11.75], [-10.604, 6.598, 11.946], [-3.788, 3.086, 12.281], [-12.648, 3.086, 12.162], [-8.218, 0.481, 12.328], [-17.09, 0.396, 12.115], [-1.447, 2.031, 12.302], [-10.324, 2.069, 12.267], [-5.903, 1.522, 12.376], [-14.716, 1.43, 12.338], [-3.713, 0.775, 12.33], [-12.515, 0.769, 12.539], [-8.104, 2.792, 12.275], [-16.969, 2.699, 12.454], [-0.584, 6.104, 13.621], [-9.445, 6.371, 14.048], [-5.006, 4.243, 14.068], [-13.857, 4.258, 13.743], [-7.257, 5.562, 13.913], [-16.032, 5.295, 13.863], [-2.751, 4.922, 13.723], [-11.636, 5.17, 13.76], [-0.405, 3.907, 14.068], [-9.354, 4.116, 13.632], [-4.866, 6.512, 13.905], [-13.73, 6.524, 14.193], [-6.974, 3.112, 14.284], [-15.738, 2.84, 14.393], [-2.432, 0.308, 14.149], [-11.273, 0.661, 14.455], [-4.516, 1.962, 14.452], [-13.385, 2.099, 14.468], [-0.199, 1.321, 14.335], [-9.061, 1.782, 14.376], [-2.276, 2.625, 14.394], [-11.222, 2.969, 14.183], [-6.806, 0.797, 14.424], [-15.816, 0.541, 14.163], [-8.819, 4.104, 16.153], [-8.764, 7.627, 16.541], [-11.744, 5.916, 16.29], [-14.715, 4.363, 16.367], [-11.77, 9.314, 16.711], [-14.632, 7.897, 16.53], [-17.643, 6.148, 16.275], [-20.715, 4.404, 16.339], [-17.681, 9.678, 16.401], [-20.684, 7.887, 16.506], [-23.628, 5.98, 16.356], [-23.621, 9.504, 16.539], [-7.848, 5.96, 19.026], [-7.887, 9.519, 19.066], [-10.822, 7.739, 19.126], [-13.74, 6.059, 19.022], [-10.781, 4.291, 19.024], [-13.804, 9.621, 19.11], [-16.739, 7.824, 19.034], [-19.657, 6.064, 19.003], [-16.718, 4.365, 19.004], [-19.686, 9.601, 19.036], [-22.66, 7.752, 19.075], [-22.622, 4.308, 19.035], [-8.817, 4.307, 21.592], [-8.817, 7.806, 21.592], [-11.774, 6.056, 21.592], [-14.73, 4.307, 21.592], [-11.774, 9.555, 21.592], [-14.73, 7.806, 21.592], [-17.686, 6.056, 21.592], [-20.642, 4.307, 21.592], [-17.686, 9.555, 21.592], [-20.642, 7.806, 21.592], [-23.598, 6.056, 21.592], [-23.598, 9.555, 21.592], [-7.832, 6.056, 24.185], [-7.832, 9.555, 24.185], [-10.788, 7.806, 24.185], [-13.744, 6.056, 24.185], [-10.788, 4.307, 24.185], [-13.744, 9.555, 24.185], [-16.7, 7.806, 24.185], [-19.657, 6.056, 24.185], [-16.7, 4.307, 24.185], [-19.657, 9.555, 24.185], [-22.613, 7.806, 24.185], [-22.613, 4.307, 24.185]]}, "structure_relaxed_by_DFT": {"cell_angstrom": [[0.0, 6.997, 0.0], [-17.737, 0.0, 0.0], [0.0, 0.0, 29.685]], "elements": ["Si", "Si", "Si", "Si", "Ni", "Ni", "Ni", "Ni", "Ni", "Ni", "Ni", "Ni", "Ni", "Ni", "Ni", "Ni", "Ni", "Ni", "Ni", "Ni", "Si", "Si", "Si", "Si", "Si", "Si", "Si", "Si", "Ni", "Ni", "Ni", "Ni", "Ni", "Ni", "Ni", "Ni", "Ni", "Ni", "Ni", "Ni", "Ni", "Ni", "Ni", "Ni", "Si", "Si", "Si", "Si", "Si", "Si", "Si", "Si", "Ni", "Ni", "Ni", "Ni", "Ni", "Ni", "Ni", "Ni", "Ni", "Ni", "Ni", "Ni", "Ni", "Ni", "Ni", "Ni", "Si", "Si", "Si", "Si", "Si", "Si", "Si", "Si", "Ni", "Ni", "Ni", "Ni", "Ni", "Ni", "Ni", "Ni", "Ni", "Ni", "Ni", "Ni", "Ni", "Ni", "Ni", "Ni", "Si", "Si", "Si", "Si", "Si", "Si", "Si", "Si", "Ni", "Ni", "Ni", "Ni", "Ni", "Ni", "Ni", "Ni", "Ni", "Ni", "Ni", "Ni", "Ni", "Ni", "Ni", "Ni", "Si", "Si", "Si", "Si", "Sc", "Sc", "Sc", "Sc", "Sc", "Sc", "Sc", "Sc", "Sc", "Sc", "Sc", "Sc", "Sc", "Sc", "Sc", "Sc", "Sc", "Sc", "Sc", "Sc", "Sc", "Sc", "Sc", "Sc", "Sc", "Sc", "Sc", "Sc", "Sc", "Sc", "Sc", "Sc", "Sc", "Sc", "Sc", "Sc", "Sc", "Sc", "Sc", "Sc", "Sc", "Sc", "Sc", "Sc", "Sc", "Sc", "Sc", "Sc"], "positions_angstrom": [[-1.596, 4.337, 5.5], [-10.465, 4.337, 5.5], [-6.028, 6.163, 5.505], [-14.896, 6.163, 5.505], [-3.772, 5.594, 5.677], [-12.64, 5.594, 5.677], [-8.207, 4.902, 5.678], [-17.076, 4.902, 5.678], [-5.788, 3.937, 5.796], [-14.657, 3.937, 5.796], [-1.353, 6.564, 5.795], [-10.222, 6.564, 5.795], [-3.391, 3.1, 6.119], [-12.26, 3.1, 6.119], [-7.825, 0.4, 6.119], [-16.694, 0.4, 6.119], [-5.504, 1.392, 6.186], [-14.372, 1.392, 6.186], [-1.068, 2.112, 6.185], [-9.936, 2.112, 6.185], [-3.207, 0.841, 6.126], [-12.076, 0.841, 6.126], [-7.64, 2.659, 6.125], [-16.509, 2.659, 6.125], [-4.586, 4.32, 7.607], [-13.454, 4.32, 7.607], [-0.152, 6.175, 7.606], [-9.021, 6.175, 7.606], [-2.364, 4.958, 7.647], [-11.232, 4.958, 7.647], [-6.799, 5.538, 7.648], [-15.668, 5.538, 7.648], [-0.03, 3.887, 7.784], [-8.898, 3.887, 7.784], [-4.464, 6.609, 7.783], [-13.333, 6.609, 7.783], [-6.468, 3.054, 8.124], [-15.336, 3.054, 8.124], [-2.033, 0.445, 8.124], [-10.902, 0.445, 8.124], [-8.604, 1.446, 8.273], [-17.473, 1.446, 8.273], [-4.169, 2.053, 8.274], [-13.038, 2.053, 8.274], [-6.369, 0.784, 8.234], [-15.237, 0.784, 8.234], [-1.935, 2.716, 8.233], [-10.803, 2.716, 8.233], [-7.666, 4.295, 9.642], [-16.535, 4.295, 9.642], [-3.232, 6.2, 9.642], [-12.101, 6.2, 9.642], [-5.446, 4.945, 9.647], [-14.315, 4.945, 9.647], [-1.012, 5.55, 9.647], [-9.88, 5.55, 9.647], [-3.131, 3.918, 9.795], [-12.0, 3.918, 9.795], [-7.565, 6.577, 9.795], [-16.434, 6.577, 9.795], [-0.69, 3.077, 10.126], [-9.54, 3.083, 10.121], [-5.123, 0.437, 10.166], [-14.014, 0.407, 10.13], [-2.808, 1.452, 10.313], [-11.696, 1.406, 10.344], [-7.202, 2.059, 10.303], [-16.103, 2.073, 10.336], [-0.578, 0.816, 10.287], [-9.42, 0.8, 10.354], [-4.986, 2.721, 10.373], [-13.856, 2.674, 10.333], [-6.292, 6.245, 11.771], [-15.196, 6.141, 11.713], [-1.88, 4.292, 11.668], [-10.73, 4.36, 11.652], [-4.072, 5.567, 11.668], [-12.957, 5.641, 11.71], [-8.423, 5.044, 11.605], [-17.368, 4.858, 11.69], [-6.137, 3.982, 11.936], [-15.041, 3.868, 11.869], [-1.784, 6.587, 11.769], [-10.583, 6.61, 11.918], [-3.759, 3.118, 12.259], [-12.588, 3.12, 12.196], [-8.178, 0.453, 12.28], [-17.052, 0.362, 12.124], [-1.42, 2.094, 12.335], [-10.294, 2.108, 12.261], [-5.857, 1.478, 12.373], [-14.661, 1.367, 12.339], [-3.621, 0.826, 12.407], [-12.448, 0.804, 12.573], [-8.044, 2.748, 12.304], [-16.901, 2.652, 12.481], [-0.55, 6.08, 13.612], [-9.415, 6.355, 13.988], [-4.975, 4.268, 14.032], [-13.803, 4.256, 13.776], [-7.223, 5.574, 13.852], [-15.998, 5.293, 13.813], [-2.708, 4.895, 13.709], [-11.588, 5.134, 13.721], [-0.364, 3.886, 14.025], [-9.309, 4.106, 13.596], [-4.817, 6.527, 13.913], [-13.683, 6.517, 14.185], [-6.918, 3.123, 14.271], [-15.653, 2.824, 14.38], [-2.37, 0.271, 14.234], [-11.216, 0.636, 14.468], [-4.445, 2.006, 14.412], [-13.312, 2.088, 14.483], [-0.125, 1.31, 14.318], [-8.985, 1.732, 14.319], [-2.179, 2.588, 14.499], [-11.118, 2.956, 14.268], [-6.748, 0.799, 14.444], [-15.762, 0.513, 14.184], [-8.857, 4.06, 16.091], [-8.73, 7.619, 16.488], [-11.756, 5.882, 16.237], [-14.771, 4.405, 16.357], [-11.794, 9.278, 16.718], [-14.636, 7.918, 16.54], [-17.665, 6.172, 16.26], [-20.7, 4.428, 16.289], [-17.694, 9.69, 16.379], [-20.695, 7.923, 16.53], [-23.633, 5.941, 16.302], [-23.603, 9.49, 16.506], [-7.856, 5.938, 19.035], [-7.92, 9.513, 19.058], [-10.822, 7.7, 19.111], [-13.741, 6.083, 19.009], [-10.792, 4.278, 19.007], [-13.827, 9.616, 19.115], [-16.768, 7.833, 19.042], [-19.667, 6.067, 19.014], [-16.735, 4.382, 19.013], [-19.717, 9.605, 19.042], [-22.687, 7.742, 19.086], [-22.628, 4.286, 19.011], [-8.815, 4.302, 21.574], [-8.815, 7.8, 21.574], [-11.771, 6.051, 21.574], [-14.727, 4.302, 21.574], [-11.771, 9.549, 21.574], [-14.727, 7.8, 21.574], [-17.683, 6.051, 21.574], [-20.64, 4.302, 21.574], [-17.683, 9.549, 21.574], [-20.64, 7.8, 21.574], [-23.596, 6.051, 21.574], [-23.596, 9.549, 21.574], [-7.829, 6.051, 24.167], [-7.829, 9.549, 24.167], [-10.786, 7.8, 24.167], [-13.742, 6.051, 24.167], [-10.786, 4.302, 24.167], [-13.742, 9.549, 24.167], [-16.698, 7.8, 24.167], [-19.654, 6.051, 24.167], [-16.698, 4.302, 24.167], [-19.654, 9.549, 24.167], [-22.61, 7.8, 24.167], [-22.61, 4.302, 24.167]]}, "work_of_adhesion_is_capped": "The calculated work to part is larger than the metal's own work of cohesion, so the work of adhesion is the latter. The work to part is the interface's, and a margin of under about 0.1 J/m² doesn't settle which would break first.", "notes_on_the_results": {"warnings": ["By PET-MAD's energies of known phases, these two would react, by 0.43 eV an atom. This is their contact before any new phase has grown."]}, "run_times": ["search of a film's placings with PET-MAD (168 atoms): 219 s on 16 vCPUs (AMD EPYC).", "r²SCAN+rVV10 relaxation of a slab, 5 runs (48 to 168 atoms): 26 to 1,191 s each on 16 vCPUs (Intel Xeon)."]}